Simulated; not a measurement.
{"series": "desorption of a radical, as the crystal changes (reaction: C₂H₅* → C₂H₅(g); face: (001)-2×4 with mixed dimers; cover of the other sites: none; other atom's group: nothing)", "what_changes": "the crystal", "about": "These values are gathered from the members' own records, and the series may have further members that aren't given here. A pair of members is compared in the methods that have both. The methods disagree on it if two put it in opposite orders, each by more than any stated margin, and it's otherwise too close to tell if one is within that margin. Signs are counted likewise. A percentage is null where the mean size is within the margin. Agreement between methods doesn't show that they're right.", "quantities": [{"quantity": "the desorption energy, in eV", "methods_and_checks": ["Plane-wave PAW DFT on slabs in the DFT code, with no zero-point terms. A learned potential proposed the structures, r²SCAN+rVV10 converged them, and any other method is a single point on those. Too few measurements were found to check this sort of step. Against the measured barrier to methyl's desorption from GaAs(001), whose face and coverage needn't be ours, r²SCAN+rVV10 was 0.37 eV too low (19% of its size). On the same structures the error was 0.26 eV (13%) in HSE06-D3(BJ), 0.36 eV (18%) in rev-vdW-DF2, 0.74 eV (38%) in RPBE. RPBE has no dispersion term, so can put a state that dispersion binds, as it does a large adsorbed molecule, far too high. The methods' agreement is therefore also counted without it."], "members": [{"member": "GaP, at a surface Ga atom", "r²SCAN+rVV10": 1.18, "HSE06-D3(BJ)": 1.21, "rev-vdW-DF2": 1.25, "RPBE": 0.86}, {"member": "InP, at a surface In atom", "r²SCAN+rVV10": 0.92, "HSE06-D3(BJ)": 0.96, "rev-vdW-DF2": 1.06, "RPBE": 0.8}], "agreement": {"margin": 0.03, "all methods but RPBE": {"on_each_member's_sign": {"agree": 2, "disagree": 0}, "on_each_pair's_order": {"agree": 1, "disagree": 0}}, "all methods": {"on_each_member's_sign": {"agree": 2, "disagree": 0}, "on_each_pair's_order": {"agree": 1, "disagree": 0}}, "HSE06-D3(BJ) against r²SCAN+rVV10": {"on_each_member's_sign": {"agree": 2, "disagree": 0}, "on_each_pair's_order": {"agree": 1, "disagree": 0}, "mean_difference": 0.035, "mean_absolute_difference_as_percent_of_the_mean_size": 3.3, "mean_absolute_difference_in_changes_between_members_as_percent_of_their_mean_size": 3.8}, "rev-vdW-DF2 against r²SCAN+rVV10": {"on_each_member's_sign": {"agree": 2, "disagree": 0}, "on_each_pair's_order": {"agree": 1, "disagree": 0}, "mean_difference": 0.105, "mean_absolute_difference_as_percent_of_the_mean_size": 10.0, "mean_absolute_difference_in_changes_between_members_as_percent_of_their_mean_size": 26.9}, "RPBE against r²SCAN+rVV10": {"on_each_member's_sign": {"agree": 2, "disagree": 0}, "on_each_pair's_order": {"agree": 1, "disagree": 0}, "mean_difference": -0.22, "mean_absolute_difference_as_percent_of_the_mean_size": 21.0, "mean_absolute_difference_in_changes_between_members_as_percent_of_their_mean_size": 76.9}}}]}